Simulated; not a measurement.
{"material": "amorphous SiO₂/largely crystalline HfO₂ with an oxide layer of 50% Al and 50% Ce, at 10.9×10¹⁴ cations/cm²", "family": "thinner and thicker dipole layers between amorphous silica and largely crystalline hafnia", "design": {"dopant": "Al", "codopant": "Ce", "share": 50, "cations": 12}, "added_cations_1e14_per_cm2": {"Al": 5.44, "Ce": 5.44}, "method": "Learned potentials made this structure. NEP89 quenched the two films, and PET-MAD relaxed them, and then, with every mass set to 25 u, melted the middle of the stack at 5000 K, held it at 3200 K for 4.5 ps, cooled it to 1400 K in 9 ps and then to 100 K, and relaxed it. r²SCAN at 500 eV (PAW, Γ point, dipole correction) then relaxed it for up to 12 steps, towards 0.12 eV/Å. Atoms tagged 0 stayed where the potentials put them, and those tagged 2 moved as one body. The undoped stacks' and crystalline oxides' values were calculated beforehand in the DFT code, with the same PAW files. A threshold shift is the vacuum step of a blank, which is the same stack with a layer of HfO₂, less this stack's. The blank's layer has as many cations as this one. What HSE06 adds to the blank is taken from a blank with eight. No cell was tested for whether bonds still join the silica to the hafnia.", "check_against_measurements": "At this dose the method failed its check. With La, Al and Y, mean shifts from the blank were 0.37 V off, where predicting no shift gives 0.29, though the three came out in the measured order. From the stack with no layer, which wasn't the check's zero, they were 0.20 V off. The measured values were interpolated or scaled from other doses, and the other elements and quantities are unchecked at this one. Measured with Al alone, in other stacks: +40 mV for each 10¹⁴/cm² (Suarez-Segovia et al., IEEE Electron Device Letters), and +0.12 V for 0.56 nm of its oxide (Zheng et al., IEEE Transactions on Electron Devices, 2022). No measured shift was compared for Ce.", "limits": "There is no silicon channel, gate metal or fixed charge, and the layer was put at the interface by hand. The potentials have no explicit long-range electrostatics. PET-MAD's energies favour large dipoles more than r²SCAN's do, so it probably exaggerates differences between layers. The slab's free faces can set its gap. The melt's height is fixed by an assumed volume for each oxide, which the added thickness mostly repeats.", "note": "This is one small glass. Its step scatters from glass to glass by 0.6 to 1.2 V, depending on the layer, so only the mean of many is a prediction. A state's shares are as the DFT code divides it among the atoms, and another division would give other shares.", "zero_of_the_shifts": "The blank only adds HfO₂ to HfO₂, which should shift nothing, yet its vacuum step lies 0.41 ± 0.05 V from that of the stack with no layer, for an unknown cause. So the zero of these shifts is unsure by about that much, and those from the blank were mostly more negative than the measured ones.", "threshold_shift_of_all_cells_V": {"mean": -0.475, "standard_error": 0.065, "cells": 122, "mean_from_the_stack_with_no_layer": -0.058}, "r2SCAN": {"vacuum_step_hafnia_less_silica_eV": -1.03, "slab_gap_eV": 1.105, "highest_filled_state_shares": {"Si": 0.0, "O": 0.96, "Hf": 0.04, "Ce": 0.0, "Al": 0.0}, "lowest_empty_state_shares": {"Si": 0.0, "O": 0.04, "Hf": 0.0, "Ce": 0.96, "Al": 0.0}, "threshold_shift_V": -0.9, "largest_force_left_eV_per_angstrom": 0.108, "dopants": {"Al": {"effective_coordination_number": 4.28, "oxygen_bond_angstrom": 1.808, "share_of_its_oxygens_on_Si": 0.05, "share_of_its_oxygens_on_Hf": 0.73}, "Ce": {"effective_coordination_number": 4.85, "oxygen_bond_angstrom": 2.259, "share_of_its_oxygens_on_Si": 0.35, "share_of_its_oxygens_on_Hf": 0.39}}, "Si_O_Si_bridges": 44, "oxygens_on_one_Si": 8, "O_O_bonds": 0}, "structure_from_the_learned_potentials": {"cell_angstrom": [10.5, 10.5, 30.0], "elements": "Si Si O O Si O O Si O Si Si Si O O O O Si Si O O O O Si O O O O O Si O Si O O O O O Si O Si O Si O O O O O O O O O Si O Si Si Si Si O Si O O O O O Si Si O O O O O O Si O Hf O Hf O O O O O O O O O Hf O Hf Hf O O O O O O Hf Hf O Hf Hf O O O O O O Hf Hf O Hf Hf Hf O O Hf O Hf O O Hf O Hf O O Hf Hf O Hf O O O O O O Hf O O O O Hf O Hf O O O Ce O O O O O O Ce Ce O O Ce O Al O Ce Al O O O Al Al Ce O Al O O O O Al O O", "tags": "011000010001101000101101010110100101011010111000000101110001111011010101222121111121211212211212111121122221112122212222222212112221112211221111111111111111111111111111111111111", "positions_angstrom": [[4.136, 7.156, 6.226], [9.763, 0.232, 10.208], [7.73, 5.172, 12.826], [8.192, 3.64, 8.545], [0.783, 10.255, 5.878], [3.46, 0.611, 8.911], [5.888, 6.121, 8.445], [6.998, 10.345, 11.264], [10.328, 5.417, 7.823], [1.398, 2.364, 6.372], [1.23, 7.497, 5.798], [4.981, 5.114, 13.708], [9.459, 7.183, 12.003], [1.045, 3.868, 5.948], [2.056, 3.263, 9.523], [9.166, 0.664, 8.744], [3.33, 0.616, 7.303], [4.938, 7.411, 8.842], [3.998, 5.254, 16.82], [4.761, 0.127, 6.764], [1.685, 8.902, 17.996], [7.7, 2.515, 13.714], [5.347, 4.935, 7.423], [2.515, 7.009, 12.384], [4.253, 4.158, 8.332], [3.842, 0.296, 11.612], [7.31, 9.97, 6.98], [9.192, 5.11, 10.727], [10.035, 7.72, 10.592], [4.71, 5.647, 6.107], [8.653, 3.726, 10.081], [0.608, 2.029, 7.753], [0.932, 1.259, 5.243], [8.47, 0.537, 11.173], [3.703, 7.352, 7.785], [0.928, 6.898, 10.074], [5.804, 9.42, 7.048], [3.496, 5.028, 10.759], [7.169, 3.607, 12.675], [8.168, 1.87, 6.598], [0.795, 2.293, 9.359], [9.794, 10.191, 6.475], [7.438, 2.918, 16.514], [4.412, 2.56, 10.386], [7.096, 8.732, 11.373], [0.265, 6.257, 5.354], [1.03, 7.616, 7.427], [5.348, 8.243, 5.98], [2.071, 10.156, 6.897], [5.714, 8.797, 8.552], [7.937, 3.423, 6.971], [10.016, 2.903, 10.102], [8.584, 0.428, 7.222], [4.602, 10.434, 13.019], [3.57, 3.778, 9.751], [3.718, 6.472, 11.464], [6.418, 3.913, 6.794], [10.377, 4.962, 6.261], [2.784, 7.264, 5.37], [4.333, 7.454, 10.33], [10.229, 9.283, 10.714], [7.484, 3.227, 11.107], [5.578, 3.747, 13.056], [0.256, 6.779, 8.592], [4.406, 0.947, 10.231], [2.8, 0.638, 16.48], [2.973, 2.084, 6.674], [9.343, 7.469, 9.117], [0.846, 8.879, 5.027], [1.249, 5.591, 15.628], [8.918, 4.305, 6.016], [9.228, 5.592, 12.293], [3.612, 0.421, 24.909], [10.232, 7.418, 23.445], [6.098, 2.169, 23.145], [8.738, 5.599, 20.807], [6.096, 5.668, 23.152], [4.672, 7.489, 21.227], [7.558, 3.546, 20.766], [7.534, 7.44, 20.915], [4.42, 8.873, 13.402], [3.757, 8.053, 16.376], [0.847, 9.167, 23.153], [6.466, 7.595, 17.296], [0.844, 5.669, 23.158], [0.88, 0.097, 19.463], [2.474, 6.655, 19.18], [2.319, 2.169, 24.537], [3.917, 1.42, 17.852], [8.86, 3.917, 24.914], [8.821, 2.174, 22.949], [4.46, 8.595, 18.946], [10.029, 3.961, 21.274], [3.574, 2.176, 22.953], [8.536, 7.888, 14.442], [10.232, 3.919, 23.442], [5.999, 2.204, 20.868], [7.824, 5.794, 18.896], [6.253, 7.431, 19.35], [1.049, 3.858, 19.43], [6.097, 9.168, 23.15], [9.819, 3.756, 18.114], [0.522, 2.025, 19.86], [3.572, 9.167, 22.956], [3.61, 3.918, 24.911], [8.818, 5.668, 22.957], [2.318, 5.667, 24.542], [3.718, 9.396, 20.74], [4.731, 2.81, 16.413], [8.437, 9.393, 20.85], [2.318, 9.167, 24.54], [9.347, 2.105, 17.015], [8.86, 0.421, 24.904], [8.859, 7.418, 24.915], [7.567, 9.167, 24.538], [10.041, 7.296, 21.261], [10.235, 0.419, 23.436], [6.419, 3.917, 24.963], [3.569, 5.668, 22.955], [7.569, 2.169, 24.534], [3.609, 7.418, 24.91], [4.985, 0.419, 23.439], [6.422, 0.42, 24.963], [1.169, 3.917, 24.969], [0.576, 7.567, 19.465], [7.567, 5.667, 24.54], [8.497, 1.476, 18.87], [9.079, 2.136, 20.748], [1.172, 0.42, 24.963], [1.169, 7.42, 24.973], [6.419, 7.419, 24.966], [2.268, 4.473, 20.772], [4.865, 0.43, 21.349], [8.022, 0.346, 16.635], [4.981, 3.918, 23.438], [8.821, 9.165, 22.955], [4.92, 3.894, 21.311], [2.948, 0.484, 19.412], [0.847, 2.17, 23.15], [4.982, 7.416, 23.439], [10.374, 5.635, 19.428], [3.859, 5.559, 20.712], [7.114, 9.44, 19.22], [9.827, 9.223, 19.376], [5.456, 0.059, 17.191], [6.378, 1.491, 15.185], [9.902, 7.28, 17.68], [7.514, 0.765, 21.158], [5.973, 0.467, 10.142], [3.448, 4.945, 14.165], [8.857, 5.454, 16.14], [0.076, 3.101, 15.637], [5.981, 4.856, 16.988], [2.341, 7.311, 14.518], [1.76, 9.02, 20.581], [5.754, 1.75, 18.962], [2.614, 3.832, 15.966], [0.771, 0.892, 10.178], [9.299, 5.525, 17.853], [10.058, 0.291, 21.293], [6.626, 7.967, 13.373], [5.339, 8.855, 16.578], [6.278, 0.13, 12.739], [1.15, 8.896, 15.232], [5.013, 6.26, 12.505], [10.159, 4.777, 15.147], [7.021, 0.502, 18.274], [8.579, 8.418, 16.36], [6.42, 9.113, 15.193], [3.137, 7.834, 18.027], [4.468, 0.986, 14.224], [0.267, 0.538, 17.408], [5.917, 5.752, 14.866], [5.183, 5.712, 19.171], [1.486, 10.009, 16.567], [2.466, 3.132, 18.08], [10.23, 5.06, 13.404]]}, "structure_after_r2SCAN": {"cell_angstrom": [10.5, 10.5, 30.0], "elements": "Si Si O O Si O O Si O Si Si Si O O O O Si Si O O O O Si O O O O O Si O Si O O O O O Si O Si O Si O O O O O O O O O Si O Si Si Si Si O Si O O O O O Si Si O O O O O O Si O Hf O Hf O O O O O O O O O Hf O Hf Hf O O O O O O Hf Hf O Hf Hf O O O O O O Hf Hf O Hf Hf Hf O O Hf O Hf O O Hf O Hf O O Hf Hf O Hf O O O O O O Hf O O O O Hf O Hf O O O Ce O O O O O O Ce Ce O O Ce O Al O Ce Al O O O Al Al Ce O Al O O O O Al O O", "tags": "011000010001101000101101010110100101011010111000000101110001111011010101222121111121211212211212111121122221112122212222222212112221112211221111111111111111111111111111111111111", "positions_angstrom": [[4.136, 7.156, 6.226], [9.784, 0.269, 10.201], [7.814, 5.228, 12.812], [8.192, 3.64, 8.545], [0.783, 10.255, 5.878], [3.46, 0.611, 8.911], [5.888, 6.121, 8.445], [7.017, 10.404, 11.195], [10.328, 5.417, 7.823], [1.398, 2.364, 6.372], [1.23, 7.497, 5.798], [5.089, 5.216, 13.649], [9.442, 7.247, 11.964], [1.045, 3.868, 5.948], [2.06, 3.296, 9.503], [9.166, 0.664, 8.744], [3.33, 0.616, 7.303], [4.938, 7.411, 8.842], [4.054, 5.505, 16.66], [4.761, 0.127, 6.764], [1.831, 9.23, 17.822], [7.864, 2.546, 13.634], [5.347, 4.935, 7.423], [2.586, 7.076, 12.362], [4.253, 4.158, 8.332], [3.86, 0.302, 11.576], [7.31, 9.97, 6.98], [9.196, 5.176, 10.658], [10.048, 7.773, 10.563], [4.71, 5.647, 6.107], [8.673, 3.77, 10.056], [0.608, 2.029, 7.753], [0.932, 1.259, 5.243], [8.489, 0.592, 11.159], [3.703, 7.352, 7.785], [0.924, 6.915, 10.076], [5.804, 9.42, 7.048], [3.502, 5.047, 10.755], [7.284, 3.666, 12.656], [8.168, 1.87, 6.598], [0.801, 2.328, 9.35], [9.794, 10.191, 6.475], [7.544, 3.146, 16.373], [4.405, 2.578, 10.397], [7.124, 8.792, 11.314], [0.265, 6.257, 5.354], [1.03, 7.616, 7.427], [5.348, 8.243, 5.98], [2.071, 10.156, 6.897], [5.714, 8.797, 8.552], [7.937, 3.423, 6.971], [10.036, 2.956, 10.1], [8.584, 0.428, 7.222], [4.635, 10.504, 12.981], [3.571, 3.794, 9.748], [3.757, 6.49, 11.436], [6.418, 3.913, 6.794], [10.377, 4.962, 6.261], [2.784, 7.264, 5.37], [4.327, 7.496, 10.315], [10.256, 9.328, 10.72], [7.499, 3.293, 11.081], [5.719, 3.799, 13.14], [0.256, 6.779, 8.592], [4.414, 0.969, 10.202], [2.906, 1.008, 16.37], [2.973, 2.084, 6.674], [9.358, 7.52, 9.092], [0.846, 8.879, 5.027], [1.376, 5.898, 15.449], [8.918, 4.305, 6.016], [9.284, 5.649, 12.218], [3.816, 0.774, 24.729], [10.436, 7.771, 23.265], [6.302, 2.522, 22.965], [8.893, 5.921, 20.647], [6.3, 6.021, 22.972], [4.876, 7.831, 21.031], [7.75, 3.902, 20.602], [7.722, 7.767, 20.767], [4.436, 8.946, 13.404], [3.922, 8.334, 16.268], [1.051, 9.52, 22.973], [6.64, 7.941, 17.173], [1.048, 6.022, 22.978], [1.022, 0.419, 19.3], [2.614, 6.98, 19.032], [2.523, 2.522, 24.357], [4.032, 1.75, 17.76], [9.064, 4.27, 24.734], [9.025, 2.527, 22.769], [4.617, 8.935, 18.772], [10.237, 4.305, 21.085], [3.778, 2.529, 22.773], [8.583, 8.112, 14.386], [10.436, 4.271, 23.262], [6.175, 2.545, 20.719], [7.953, 6.122, 18.748], [6.409, 7.751, 19.232], [1.183, 4.205, 19.299], [6.301, 9.52, 22.97], [9.927, 4.061, 17.987], [0.671, 2.354, 19.658], [3.776, 9.519, 22.776], [3.814, 4.271, 24.731], [9.022, 6.02, 22.777], [2.522, 6.02, 24.362], [3.88, 9.737, 20.593], [4.851, 3.086, 16.279], [8.61, 9.735, 20.699], [2.522, 9.52, 24.36], [9.451, 2.415, 16.892], [9.065, 0.774, 24.724], [9.063, 7.771, 24.735], [7.771, 9.52, 24.358], [10.239, 7.633, 21.089], [10.439, 0.772, 23.256], [6.623, 4.27, 24.783], [3.773, 6.02, 22.775], [7.773, 2.522, 24.354], [3.813, 7.77, 24.73], [5.189, 0.772, 23.259], [6.626, 0.773, 24.783], [1.373, 4.27, 24.789], [0.719, 7.894, 19.305], [7.771, 6.02, 24.36], [8.63, 1.797, 18.72], [9.259, 2.482, 20.589], [1.376, 0.772, 24.783], [1.373, 7.773, 24.793], [6.623, 7.772, 24.786], [2.451, 4.774, 20.61], [5.051, 0.776, 21.156], [8.133, 0.608, 16.534], [5.185, 4.271, 23.258], [9.025, 9.517, 22.775], [5.116, 4.256, 21.124], [3.092, 0.817, 19.29], [1.051, 2.523, 22.97], [5.186, 7.769, 23.259], [10.51, 5.973, 19.24], [4.011, 5.885, 20.568], [7.248, 9.771, 19.095], [9.968, 9.546, 19.202], [5.577, 0.379, 17.087], [6.437, 1.671, 15.084], [10.006, 7.602, 17.497], [7.694, 1.117, 20.995], [5.991, 0.522, 10.08], [3.551, 5.015, 14.042], [9.0, 5.678, 15.99], [0.296, 3.394, 15.567], [6.012, 5.064, 16.922], [2.544, 7.59, 14.451], [1.93, 9.341, 20.4], [5.902, 2.129, 18.798], [2.661, 4.014, 15.81], [0.781, 0.937, 10.179], [9.41, 5.833, 17.694], [10.241, 0.628, 21.109], [6.712, 8.093, 13.353], [5.475, 9.168, 16.508], [6.292, 0.188, 12.661], [1.371, 9.211, 15.068], [5.105, 6.3, 12.406], [10.316, 5.043, 15.019], [7.143, 0.831, 18.162], [8.67, 8.788, 16.294], [6.504, 9.433, 15.082], [3.278, 8.165, 17.909], [4.51, 1.091, 14.147], [0.365, 0.825, 17.224], [5.975, 5.971, 14.778], [5.308, 6.036, 18.98], [1.623, 10.34, 16.405], [2.612, 3.435, 17.95], [10.338, 5.108, 13.266]]}, "run_times": ["melt and quench of 2 cells with the learned potential PET-MAD, 64 runs (177 atoms): 2,208 to 4,843 s each on 4 vCPUs (AMD EPYC, Intel Xeon).", "r²SCAN relaxation, 127 runs (177 atoms): 506 to 12,526 s each on 16 vCPUs (AMD EPYC, Intel Xeon).", "HSE06 single point, 4 runs (177 atoms): 598 to 713 s each on 16 vCPUs (AMD EPYC).", "r²SCAN relaxation, with no result as it passed its time limit: 21,604 s on 16 vCPUs (AMD EPYC)."]}